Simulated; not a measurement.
{"formula": "CsK2Sn2Cl7", "space_group": "Imm2", "property": "Bader charges", "method": {"name": "r²SCAN+rVV10, with Bader's analysis of the density", "program": "our DFT code", "known_error": "In our tests on over 100 crystals, our DFT code's and VASP's mean charges of an element differed by 0.01 e in the median, and by about 0.3 e at most, in perchlorates, where our DFT code's match a calculation with all the electrons."}, "notes": ["Sites are numbered by element in the order of the structure's list, and are given only where an element's atoms differ by 0.05 e or more.", "A Bader charge is not an oxidation state: in a salt it's usually smaller, and in an alloy it also counts how the atoms share the space.", "Our own script averages the atoms' charges, and gives any maximum of the density on a bond between two like atoms of a non-metal or metalloid to those atoms.", "The values leave out spin–orbit coupling.", "The remaining notes are on the crystal's structure and ground state.", "The gap of a halide in r²SCAN+rVV10 is typically 25 to 35% too narrow, by our tests.", "With spin–orbit coupling a gap in r²SCAN+rVV10 is usually too narrow, so it needn't be nearer the real one than the gap without."], "caution": "The crystal's structure or ground state is in some doubt; see the notes after the results.", "values": {"mean_charges_e": {"Cs": 0.91, "K": 0.84, "Sn": 1.3, "Cl": -0.74}, "charges_of_unlike_sites_e": {"Cl1": -0.72, "Cl2": -0.75, "Cl3": -0.78, "Cl4": -0.7}, "mean_basin_volumes_Å3": {"Cs": 42.5, "K": 20.2, "Sn": 24.5, "Cl": 35.7}}, "structure": {"cell": {"a": 5.756, "b": 22.451, "c": 6.068}, "sites": [["Cs", "2a", 0, 0, 0], ["K", "4d", 0, 0.2631, 0.5752], ["Sn", "4d", 0, 0.3821, 1.0099], ["Cl", "2b", 0, 0.5, 0.9323], ["Cl", "4d", 0, 0.1167, 0.5278], ["Cl", "4d", 0, 0.2559, 1.0813], ["Cl", "4d", 0, 0.3991, 0.4189]], "relaxed_in": "r²SCAN+rVV10", "starting_structure": "a calculated one from the Alexandria database"}, "ground_state": {"method": "r²SCAN+rVV10", "program": "our DFT code", "energy_above_hull_meV_per_atom": 50, "magnetic_order": "none"}, "notes_on_the_results": {"notes": ["The basins leave out 3% of the cell, where the density is under 0.001 electrons per bohr³.", "The remaining notes are on the crystal's structure and ground state.", "The crystal's relaxation moved far from the starting structure."]}, "run_times": {"this_property": ["Our DFT code, r²SCAN+rVV10 single point with Bader charges (12 atoms, 100 k-points): 59 s on 4 vCPUs (Intel Xeon)."]}}